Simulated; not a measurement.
{"step": "Ti(CH3CH(CH3)O)2N* → Ti(CH3CH(CH3)O)2* + N*", "face": "TiN(100)", "about": "Part of a network of reactions for the thermal atomic layer deposition of TiN on itself. The slab was cut from the crystal at rev-vdW-DF2's lattice (a = 4.230 Å), and is 6.4 Å thick, with its lowest 50% of atoms held and N and Ti outermost. In rev-vdW-DF2 it had the lowest surface energy of 6 endings with the film's own formula, of 6 low-index faces that aren't polar, each in its smallest cell. In rev-vdW-DF2's tests of this slab with Cl, CO and an adatom, a finer k-mesh than the energies' moved an energy of adsorption by up to 0.03 eV (1.4%), a wider cell (where the site was the same) by 0.010 eV (0.5%), and more held layers by 0.12 eV (6.2%), where the percentages are of those energies' mean size. Its low work function can bring the program's warning of density in the vacuum, but 7.5 Å more vacuum moved the energies of NH₃, NH₂ and Br by under 0.001 eV (0.1% of their binding). Vibrations are taken on a rigid slab, so by the reduced mass the stretch of a bond to one of its N, other than H's, can be a quarter or more too low.", "method": "Plane-wave PAW DFT in our DFT code. rev-vdW-DF2 made the structures and vibrations, from starts that learned potentials proposed, and r²SCAN+rVV10, optB88-vdW and RPBE are single points on those structures. optB88-vdW is close kin to rev-vdW-DF2, so their agreement shows little, and RPBE has no dispersion, so it binds large fragments too weakly. A star marks what is adsorbed. Each fragment is alone in its cell on a clean face, where a film that grows is crowded and rough. Energies are electronic, with no zero-point energy unless they say so. The slab is Ti60N60, with its lowest 60 atoms held, in a cell of 1.34 nm² by 25 Å, with a dipole correction. Its k-mesh is 2×2 shifted for structures and 2×2 shifted for energies, which are extrapolated from a Gaussian smearing of 0.2 eV. Each energy had a search for lower electronic states. rev-vdW-DF2's also tested for a magnet, and the other methods have spin only where it found one. Wavenumbers are with the slab held still, so by the reduced mass the stretch of a bond to one of its atoms is too low, by up to about half where that atom is much the lighter. Reactants and products are each at their lowest found, and apart, from runs that aren't among those timed here. Atoms count as bonded within 1.22 times the sum of their covalent radii plus 0.1 Å, and hollows of different stacking aren't told apart.", "search": "The learned potential PET-MAD began 18 scans and 40 guesses with the bonds half made, and refined the lowest, which it also tried at 24 other places. Another learned potential climbed from 32 copies of the lowest tops. DFT tried 3 of the lowest paths, and a lower one may exist. Moves between sites and conformers are taken to be faster than the step. One calculator jumped between all these structures, which is the likely cause of any warning on its trajectory's energy.", "known_errors": ["Against 15 barriers of small molecules on Ru, Rh, Ir and NiAl, derived from measurements (three are those of functionals that match molecular beams, one of them RPBE), the mean absolute error was 0.41 eV (46% of the mean size) in rev-vdW-DF2, 0.50 (55%) in r²SCAN+rVV10, 0.35 (39%) in optB88-vdW and 0.16 (18%) in RPBE. On average rev-vdW-DF2 put the 7 from the gas 0.56 eV (77%) too low, the 5 splittings on the surface 0.29 eV (31%) too low and the 3 recombinations 0.28 eV (22%) too high. In rev-vdW-DF2, 29 differences between them of over 0.2 eV (0.87 on average) were 58% off, and 86% had the right sign. So rev-vdW-DF2 missed our pass mark (0.2 eV and 25%, with differences under 50% off and 85% right in sign). RPBE met it. Trends between faces are barely tested. No measured case had a halogen, a precursor or a large ligand, or was on Mo or a silicide.", "In all 26 whole reactions that were checked against tabulated enthalpies (of metal halides, carbonyls and RuO₄), all four methods put the way from the gaseous precursor to the film too far uphill, by a mean 1.6 to 1.9 eV a molecule (47% to 57% of the mean size). Their spread doesn't show this error, and how it's shared among the steps is unknown.", "A random 162 steps were searched again on PET-MAD alone, about three times as hard and from another seed. In rev-vdW-DF2 its top was over 0.1 eV lower (about 14% of a typical barrier) in 24, and that much higher in 11. Only 10 of the lower ones were converged saddles that lead to the products, and those were at most 0.5 eV lower.", "As a test of the program alone, VASP made r²SCAN+rVV10 single points on the same structures for 1099 steps of smaller fragments without spin. Its barriers differed from our DFT code's by a mean 0.004 eV (0.6% of their mean size), and by at most 0.03."], "outcome": "The top is a saddle that was converged on DFT's forces, with a negative curvature along its mode. DFT relaxations from its two sides gave the structures before and after it. Those could stop at 0.05 eV/Å, so either may be a shelf and no true minimum.", "top_above_the_reactants_eV": {"rev-vdW-DF2": 2.68, "r²SCAN+rVV10": 2.9, "optB88-vdW": 2.8, "RPBE": 2.8, "range": "0.22 eV, 8% of their mean size (0.22 eV without RPBE)"}, "reaction_energy_eV": {"rev-vdW-DF2": 2.52, "r²SCAN+rVV10": 2.73, "optB88-vdW": 2.61, "RPBE": 2.67, "range": "0.21 eV, 8% of their mean size (0.21 eV without RPBE)", "signs": "agree"}, "rates": {"about": "By transition-state theory, at kT/h over the highest in free energy of the top and the two sides, with no tunnelling, diffusion or count of equivalent paths. Where two fragments meet, a constant is per site, and is to be multiplied by both coverages. The adsorbate's atoms vibrate harmonically on a rigid slab, with imaginary modes and those under 50 cm⁻¹ raised to that, which understates the entropy of what is loosely bound.", "°C": [200, 300, 400], "forward": {"rev-vdW-DF2_zero_point_change_to_the_top_eV": -0.03, "rev-vdW-DF2_prefactor_over_the_top_at_300_°C_per_s": "5.3e+12", "log10_rate_constant_per_s": {"rev-vdW-DF2": [-15.6, -10.6, -7.1], "r²SCAN+rVV10": [-17.9, -12.5, -8.7], "optB88-vdW": [-16.9, -11.7, -8.0], "RPBE": [-16.9, -11.7, -8.0], "range": [2.3, 1.9, 1.6], "range_without_RPBE": [2.3, 1.9, 1.6]}}, "backward": {"rev-vdW-DF2_zero_point_change_to_the_top_eV": -0.02, "rev-vdW-DF2_prefactor_over_the_top_at_300_°C_per_s": "2.9e+12", "log10_rate_constant_per_s": {"rev-vdW-DF2": [10.9, 11.2, 11.4], "r²SCAN+rVV10": [10.9, 11.2, 11.4], "optB88-vdW": [10.6, 10.9, 11.2], "RPBE": [11.2, 11.4, 11.6], "range": [0.6, 0.5, 0.4], "range_without_RPBE": [0.3, 0.3, 0.2]}}}, "in_rev-vdW-DF2": {"apart": {"Ti(CH3CH(CH3)O)2N*": "Ti to 1 N and 4 Ti; O to 1 Ti (×2); N to 1 Ti", "Ti(CH3CH(CH3)O)2*": "Ti to 1 N and 4 Ti; O to 1 Ti (×2)", "N*": "N to 1 N and 2 Ti"}, "along_the_path": {"before": {"eV_against_the_top_on_the_structures_mesh": -0.86, "parting_Ti1–N24_Å": 1.93, "bonded": "Ti to 1 N and 4 Ti; O to 1 Ti (×2); N to 1 N and 2 Ti"}, "top": {"eV_against_the_top_on_the_structures_mesh": 0.0, "parting_Ti1–N24_Å": 2.69, "bonded": "Ti to 1 N and 4 Ti; O to 1 Ti (×2); N to 1 N and 2 Ti"}, "after": {"eV_against_the_top_on_the_structures_mesh": -0.16, "parting_Ti1–N24_Å": 3.34, "bonded": "Ti to 1 N and 4 Ti; O to 1 Ti (×2); N to 1 N and 2 Ti"}}, "at_the_top": {"bonds_to_the_slab_Å": {"Ti1–N(s)": [1.89], "Ti1–Ti(s)": [2.73, 2.91, 2.99, 3.24], "O12–Ti(s)": [2.26], "O23–Ti(s)": [2.15], "N24–N(s)": [1.41], "N24–Ti(s)": [2.04, 2.12]}, "own_bonds_Å": {"C2–C6": 1.52, "C6–C8": 1.52, "Ti1–O12": 1.92, "C6–O12": 1.43, "C13–C17": 1.53, "C17–C19": 1.52, "Ti1–O23": 1.96, "C17–O23": 1.43}, "bader_charge_e": -0.66, "bader_charges_e": {"Ti1": 1.54, "C2": 0.01, "C6": 0.53, "C8": 0.02, "O12": -1.2, "C13": -0.0, "C17": 0.53, "C19": 0.02, "O23": -1.18, "N24": -0.83}, "work_function_eV": {"clean": 3.18, "with_it": 2.75}, "d_band_centre_of_the_bonded_atoms_when_clean_eV": 0.79, "moment_of_the_cell_μB": 0.83, "largest_move_of_a_slab_atom_Å": 0.23, "wavenumbers_cm-1": "79i 53 60 62 68 77 82 122 138 160 164 177 233 234 259 275 283 296 338 346 393 405 419 479 501 518 552 653 822 830 887 896 910 913 938 957 1094 1106 1116 1117 1144 1147 1287 1300 1301 1311 1332 1338 1349 1355 1422 1423 1430 1431 1438 1441 1452 1456 2839 2854 2909 2923 2931 2934 2973 2987 2998 3000 3002 3004 3007 3010", "structure_Å": "Ti1 0.00 0.00 1.85; C2 1.06 -2.04 4.43; H3 0.02 -2.30 4.17; H4 1.07 -1.02 4.86; H5 1.41 -2.73 5.21; C6 1.95 -2.10 3.20; H7 1.92 -3.13 2.79; C8 3.39 -1.72 3.50; H9 3.44 -0.68 3.87; H10 3.82 -2.38 4.27; H11 4.01 -1.80 2.59; O12 1.43 -1.23 2.19; C13 -1.38 1.56 4.23; H14 -1.31 0.56 4.70; H15 -0.39 1.89 3.89; H16 -1.72 2.27 5.00; C17 -2.35 1.51 3.05; H18 -2.36 2.52 2.58; C19 -3.76 1.12 3.46; H20 -4.42 1.11 2.58; H21 -3.76 0.12 3.91; H22 -4.17 1.84 4.19; O23 -1.86 0.58 2.08; N24 -0.06 2.60 1.15; Ti(s) -1.21 -2.27 -0.12; Ti(s) 1.13 1.53 -0.12; Ti(s) 1.77 -1.50 -0.03; Ti(s) -2.10 0.65 -0.05; N(s) -0.10 -0.32 -0.01; Ti(s) 0.31 4.31 -0.04; N(s) -0.91 2.49 0.04"}}, "notes": ["Whatever has over nine atoms other than H is in a wider cell than the rest. Each energy is taken against its own cell's clean slab."], "run_times": ["a search for a fragment's poses with the learned potential PET-MAD (144 atoms): 1,166 s on 16 vCPUs (AMD EPYC).", "a search for a step's saddles with the learned potential PET-MAD (144 atoms): 1,165 s on 16 vCPUs (Intel Xeon).", "rev-vdW-DF2 search for a saddle and its ends in our DFT code, with the learned potential PET-MAD choosing the steps (144 atoms): 5,238 s on 16 vCPUs (Intel Xeon).", "rev-vdW-DF2 relaxation of a slab in our DFT code (120 atoms): 53 s on 16 vCPUs (AMD EPYC).", "rev-vdW-DF2 single point on a slab in our DFT code, with a search for lower electronic states, 3 runs (120 to 144 atoms): 85 to 949 s each on 16 vCPUs (AMD EPYC, Intel Xeon).", "r²SCAN+rVV10 single point on a slab in our DFT code, with a search for lower electronic states, 2 runs (120 to 144 atoms): 297 to 1,119 s each on 16 vCPUs (Intel Xeon).", "optB88-vdW single point on a slab in our DFT code, with a search for lower electronic states, 2 runs (120 to 144 atoms): 63 to 1,457 s each on 16 vCPUs (AMD EPYC, Intel Xeon).", "RPBE single point on a slab in our DFT code, with a search for lower electronic states, 2 runs (120 to 144 atoms): 45 to 341 s each on 16 vCPUs (Intel Xeon).", "searches for saddles and their ends with a learned potential, and not DFT (144 atoms): 27 s on one shared H100.", "rev-vdW-DF2 force constants of an adsorbate by finite differences in our DFT code, 4 runs (144 atoms): 1,493 to 4,738 s each on 16 vCPUs (AMD EPYC, Intel Xeon)."]}